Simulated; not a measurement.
{"formula": "NH4Fe(HCO2)Cl2", "space_group": "C2/c", "property": "lattice thermal conductivity", "of": {"temperature_K": 600}, "method": {"name": "the phonons' Boltzmann equation by relaxation times, with three-phonon and isotope scattering but none by spins, and wave-like tunnelling between branches, on forces from r²SCAN+U+rVV10", "program": "The DFT code and phono3py 4.13, with our own scripts for the force constants", "known_error": "In our tests near 300 K, some in PBEsol, crystals that were too anharmonic for this method or had imaginary modes came out at 0.3 to 4 times the measured value."}, "notes": ["The forces are those of the ferromagnetic state that was calculated, at 0 K. Heat that the spins carry is left out, and so is their scattering of phonons. That scattering would lower the lattice's part, above all where the spins are disordered. In our test at 300 K, MnF₂, MnO and MnTe, and NiO and Fe₂O₃ with a U, came out at 0.7 to 1.4 times their measured conductivities, but Cr₂O₃ at 3.4 times.", "Hydrogen's zero-point motion is large, and its effect on the force constants is left out.", "The remaining notes are on the crystal's structure and ground state.", "In our tests on oxides, the gap in r²SCAN with a U missed measured ones by 0.5 eV on average, and was about as often too wide as too narrow.", "r²SCAN+U+rVV10 can choose the wrong magnetic order, or give one to a crystal that really has none."], "caution": "Some of these results are doubtful; see the notes after them.", "values": {"conductivity_W_per_m_K": null}, "structure": {"cell": {"a": 7.842, "b": 11.04, "c": 6.912, "beta": 108.2}, "sites": [["N", "4e", 0, 0.3291, 0.25], ["H", "4e", 0, 0.6693, 0.25], ["H", "8f", 0.0182, 0.2757, 0.3779], ["H", "8f", 0.1089, 0.3843, 0.2675], ["Fe", "4a", 0, 0, 0], ["C", "4e", 0, 0.7686, 0.25], ["O", "8f", 0.0071, 0.1799, 0.59], ["Cl", "8f", 0.2326, 0.0466, 0.3324]], "relaxed_in": "r²SCAN+U+rVV10 (U = 2.5 eV on Fe)", "starting_structure": "a measured one from the Crystallography Open Database"}, "ground_state": {"method": "r²SCAN+U+rVV10", "program": "dft", "energy_above_hull_meV_per_atom": 47, "magnetic_order": "ferromagnetic", "kind_of_order_is_decided_in_this_method": false}, "notes_on_the_results": {"notes": ["The conductivity isn't settled, since the fitted force constants give imaginary phonons, among them one of 14i cm⁻¹ at Γ, with 50% of its kinetic energy on Cl, 29% on O and 11% on C, so the crystal may be unstable at 0 K in this method, though the error from the fit or the k-points can be as large in a soft mode.", "With the imaginary modes simply left out, phono3py gives 1.2 W/(m K) at 600 K, as a mean over directions, with principal values from 0.67 to 1.7. That is by relaxation times and tunnelling, and without four-phonon scattering. It may be far off, and counts as no value. In our test in DFT, five real crystals with modes of up to 110i cm⁻¹ came out at 0.3 to 1.9 times their measured conductivities.", "Its harmonic spectrum, by frozen waves, leaves it unsettled whether any mode is imaginary. The lowest came out at 16i cm⁻¹ at Γ.", "The remaining notes are on the crystal's structure and ground state.", "The magnetic order is undecided, since the lowest states are too close to rank with confidence."]}, "run_times": {"this_property": ["Drawing of randomly displaced supercells: 3 s on 4 vCPUs (Intel Xeon).", "r²SCAN+U+rVV10 single point, 74 runs (spin-polarised): from 20 s (72 atoms, 4 k-points) to 1.8 min (120 atoms, 2×2×2 k-mesh) on 16 vCPUs, summing to 55 min.", "PBEsol+U single point, 4 runs (24 atoms, spin-polarised): from 10 s (24 k-points, light settings) to 21 s (36 k-points) on 4 vCPUs (AMD EPYC), summing to 59 s.", "PBEsol+U search for the lowest filling of the orbitals, 2 runs (24 atoms, 12 k-points, spin-polarised, light settings): 13 to 42 s each on 4 vCPUs (AMD EPYC).", "PBEsol+U relaxation, 3 runs (24 atoms, spin-polarised): from 10 s (36 k-points, 2 steps) to 23 s (36 k-points, 10 steps) on 16 vCPUs (AMD EPYC), summing to 52 s.", "PBEsol+U single point with band energies, 2 runs (24 atoms, 144 k-points, spin-polarised): 16 s (bands at 35 k-points) and 21 s (bands at 92 k-points) on 16 vCPUs.", "PBEsol+U DFPT permittivity and Born charges with their ground state (24 atoms, 60 k-points, further k-points of its own for the field's response, spin-polarised): 96 s on 16 vCPUs (AMD EPYC).", "phono3py, harmonic phonons, after a fit of force constants to given forces (24 atoms, 210 q-points): 3.3 min on 16 vCPUs (AMD EPYC).", "phono3py, phonon Boltzmann transport by relaxation times with three-phonon scattering, after a fit of force constants to given forces (24 atoms, 210 q-points): 5.7 min on 16 vCPUs (AMD EPYC).", "Together these used 18 vCPU-hours."]}}